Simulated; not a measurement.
{"film": "amorphous InGaZnO₄ of low density (5.24 g/cm³)", "defect": "one F in place of an O", "series": "F atoms in place of O in amorphous InGaZnO₄ of low density (5.24 g/cm³), from site to site", "method": "Plane-wave PAW DFT in our DFT code, at the one k-point (¼, ¼, ¼) and at the film's own fixed lattice. r²SCAN found the structures, with the middle of a smooth cutoff at 330 eV in the searches and then at 540 eV. HSE06, DD-PBE0 and HISS are single points at those structures, at 510 eV. DD-PBE0 has 1/ε∞ = 0.307 of exact exchange, by the film's calculated ε∞, and HISS is a double range-separated hybrid. An even number of electrons was relaxed without spin, and then tested for a lower magnetic state in r²SCAN, but not in the hybrids. \"HSE06, relaxed\" is no single point, but has each structure converged again in HSE06. At each charge DFT relaxed starting structures about the site. Where a first round of those gave a form of the wanted sort, with an even number of electrons, a learned potential proposed more. The lowest form of that sort was taken, which needn't be the lowest in the cell. Where hops were searched, it then settled, step by step, into any lower minimum that it reaches with its charge kept, either over less than 0.2 eV or, if that minimum is no hop away, by a way no higher than its lowest hop. The film wasn't annealed about it. At +1 it's the ion F⁻ at the chosen O's site, or within 2.5 Å of it. At −1, r²SCAN searched for a form that traps two further electrons on metals, of which one lies within 4.2 Å of that site or of the ion. Where there is none, or the level (+1/−1) lies over the conduction edge, it's a shallow donor as far as this search shows, and any such trap is at most metastable. Its starts had the ion at or beside its site, so that form and level are for an ion that has had no time to diffuse away. Parting into a neutral vacancy and a distant ion is often lower, and is estimated apart, where both were calculated. That adds the vacancy's formation energy to that of the added ion that is its cell's lowest in r²SCAN, with no interaction or barrier. Charge 0 wasn't searched, since all three traps of one electron that we tested gave it to the band in a larger cell. A formation energy has the Fermi level at the same method's conduction edge, counts F from ½F₂ and O from ½O₂ at rest, and has Kumagai and Oba's correction for a charge's images. A level (q/q′) is the Fermi level at which those charges' lowest forms tie. Unless they say otherwise, levels are counted from the same method's conduction edge in the perfect cell, with its atoms at rest, so a positive one is in the band. The valence edge is that cell's highest filled level, and a level under it means that the holes would rather be in the band. Two charges' forms may lie at different places, and what is calculated from both then includes the energy of that move. The edges are from a 2×2×2 mesh through Γ. Electrons that spread over more than a quarter of the atoms are the band's, and give no value. Atoms' charges and spins, lengths and harmonic wavenumbers are r²SCAN's, the last with all but the defect's own atoms held. A free energy adds the ideal gases, those atoms' modes and an O₂'s spin states, less the chosen O's three modes for each O of the film that those atoms include or replace, and no other change in the film's vibrations or edges. To see whether the glass itself had relaxed, each of r²SCAN's forms was undone and relaxed, which can miss a gain. A form one hop away wasn't, and may include one. It's the end of a hop that was recorded, and others may end lower. In, Ga and Zn count as bonded to O, F or N within 2.65, 2.35 and 2.5 Å, and to Cl within 0.35 more. Two anions are bonded within 2.1 Å, or 2.3 with Cl. A metal's count of O leaves out an added O₂. Its bond to O is broken or made if it passes that length by 0.15 Å on both sides. Coordinates are in Å from the middle of the defect's anions, or from the O that has most of a lone hole, as are a form's distances to the chosen site and to other forms. The film's change leaves out any atom that is added or taken out, with its bonds.", "film's_making": "The film is modelled by 8 cubic, periodic and stoichiometric cells of 168 atoms, with no surface and no hydrogen of their own. A learned potential cooled each from a melt, at 10 K/ps from 1,900 to 700 K, in a swollen box that it then released, which left it less dense, with wider voids. r²SCAN relaxed the cells to zero pressure, though a cube keeps a shear stress of about 1 GPa, and aged them: it put a vacancy (neutral, and +2) or a proton at each O, or a hydride beside each metal atom, relaxed, undid that and relaxed again, and kept any form that was over 0.04 eV lower with no O–O or metal–metal bond. A wider search can still find lower ones. A sputtered or ALD film isn't made so, and its structure may differ.", "known_errors": "At 30 sites of ten such defects in three compositions, r²SCAN's search was repeated with up to twice the starts and other random shakes. Of their 55 forms, 51 kept their energy within 0.05 eV. The other four differed by 0.3 to 0.5 eV (20 to 35% of r²SCAN's mean gap), two each way, so a search can miss a lower form. The two that fell were among the five traps beside F or Cl, so the level (+1/−1) may well be too high, there by 0.15 eV. In cells four times as large, relaxed again in r²SCAN at the lower cutoff and with no new search, 55 formation energies moved by 0.13 eV, and 39 levels by 0.12 (root mean squares; both about 9% of that gap). Those of charged added O, of two holes and of two trapped electrons moved by up to 0.5. At the same structures, 16 r²SCAN levels differed in VASP by 0.04 eV, and 47 formation energies by 0.08 (root mean squares; 3 and 6% of that gap). From each method's conduction edge, 27 two-electron levels of added O, and of N, F or Cl in an O's place, lay on average 0.60 eV higher in r²SCAN than in the RPA with G₀W₀'s edge, and 0.42 higher in HSE06 (20 and 14% of G₀W₀'s gap). DD-PBE0's and HISS's differed from the RPA's by 2 and 4% of it (root mean squares).", "lab_check": "No energy or level of this defect in an amorphous film was compared with a measurement, so those and their trends with composition are unchecked. In crystals, the enthalpies of making ZnF₂ and GaF₃ from their metals' oxides and F₂, with O₂ given off, were compared with measured ones, at 298 K and with r²SCAN's harmonic modes. HSE06's were 2.5% off (0.05 eV for each F; a root mean square), within our bar of 0.2 eV, r²SCAN's and DD-PBE0's 3%, and HISS's 6%. In crystalline In₂O₃ and ZnO, r²SCAN's search found no form that traps further electrons. That agrees with measured films of In₂O₃ and (Mg,Zn)O, in which F is a shallow donor, though most of their F gives no carrier. HSE06's gap of amorphous InGaZnO₄ is 21% under measured ones, and DD-PBE0's and HISS's are 8 to 9% over.", "cell": {"atoms": "In24 Ga24 Zn24 O96", "side_Å": 13.11, "film's_density_g/cm³": 5.24}, "site": "cell 2, site 87 (In2Zn), an O that was chosen at random, apart from its cell's others", "that_O_in_the_perfect_film": {"its_metals_(and_how_many_O_each_has)": "Zn at 2.00 Å (5 O), In at 2.04 Å (5 O), In at 2.05 Å (5 O)", "Bader_charge_e": -1.24, "electron's_potential_energy_over_the_mean_at_O_eV": 0.5, "atoms_within_3.5_Å_of_it_xyz": "O 0.00 0.00 0.00; Zn 0.02 -0.96 -1.76; In 0.76 1.89 -0.16; In -1.95 -0.48 0.44; O -1.44 -2.16 -0.82; O -1.28 0.46 -2.54; O -0.68 -0.40 2.86; O 1.91 -0.13 2.34; O 1.58 0.30 -2.62; Ga 0.82 -1.58 2.59; O -1.12 2.92 -0.62; Zn 0.54 1.14 2.94; O 1.03 2.68 1.75; O 0.81 -2.94 1.41; O 3.02 1.69 -0.22"}, "cell's_gap_eV": {"r²SCAN": 1.27, "HSE06": 2.42, "DD-PBE0": 3.67, "HISS": 3.29, "HSE06, relaxed": 2.49}, "calculated_static_permittivity_in_the_correction": 10.0, "charges": [{"charge": "+1", "starting_structures": "26", "it_is": "a fluoride ion", "its_anions": [{"atom": "F", "its_metals_(and_how_many_O_each_has)": "In at 2.11 Å (5 O), In at 2.13 Å (5 O), Zn at 2.38 Å (4 O)", "Bader_charge_e": -0.78}], "from_the_chosen_site_Å": 0.27, "film's_change": {"furthest_move": "Zn by 0.54 Å", "move_over_0.5_Å": "1 Zn and 1 O", "bonds_broken": "1 Zn–O", "bonds_made": "1 In–O and 1 Zn–O"}, "atoms_within_3.5_Å_xyz": "F 0.00 0.00 0.00; In -1.96 -0.70 0.34; In 0.99 1.83 -0.46; Zn 0.07 -1.18 -2.06; O -1.26 -2.24 -0.95; O -0.63 -0.61 2.60; O 1.53 0.26 -2.30; Zn 0.62 0.95 2.68; O 1.99 -0.35 2.11; O -1.19 0.26 -2.69; O -0.97 2.71 -0.82; O 1.12 2.48 1.52; Ga 0.91 -1.79 2.43; O -2.99 1.01 1.09; O 0.92 -3.12 1.23", "its_own_atoms'_wavenumbers_cm⁻¹": [446, 226, 207], "formation_energy_eV": {"r²SCAN": -1.34, "HSE06": -1.07, "DD-PBE0": -0.57, "HISS": -0.71, "HSE06, relaxed": -1.02}, "of_which_the_images'_correction_in_r²SCAN_eV": 0.14, "to_add_for_a_free_energy_eV": {"against": "1 bar of F₂ and 0.2 bar of O₂", "100 °C": -0.07}}, {"charge": "−1", "starting_structures": "45, of which 32 shared their charge with a band, or had no bond to hold it", "it_is": "a fluoride ion, with two electrons trapped near it", "its_anions": [{"atom": "F", "its_metals_(and_how_many_O_each_has)": "Zn at 1.98 Å (3 O), In at 2.20 Å (4 O)", "Bader_charge_e": -0.79}], "trapped_electrons": {"of_the_highest_filled_level": "In with 4 O has 25% (and gains 0.75 e), In with 4 O has 13% (and gains 0.27 e)", "closest_of_those_metals": "In–In at 2.86 Å, against 3.64 in the perfect film"}, "from_the_chosen_site_Å": 1.55, "film's_change": {"furthest_move": "O by 0.93 Å", "move_over_0.5_Å": "4 O and 1 In", "bonds_broken": "1 In–O and 2 Zn–O", "bonds_made": "2 Ga–O and 2 Zn–O"}, "atoms_within_3.5_Å_xyz": "F 0.00 0.00 0.00; Zn -1.46 -0.88 -1.00; In -0.72 1.88 0.89; Ga 1.74 1.73 -1.14; O 0.78 0.77 -2.50; O 1.92 2.02 0.72; O -0.03 2.88 -0.93; O -2.42 0.74 -1.67; O 1.75 -2.46 -0.39; O -0.74 -1.94 -2.44; O -2.69 -1.73 0.23; In -2.77 0.05 1.68; O 0.70 0.18 3.20; O 3.22 0.46 -0.75; Ga 3.08 -1.35 -0.80; In -0.97 2.00 -2.66", "its_own_atoms'_wavenumbers_cm⁻¹": [341, 281, 173], "trapped_electrons'_Kohn–Sham_level_from_the_conduction_edge_eV": {"r²SCAN": -0.51, "HSE06": -1.13, "DD-PBE0": -2.2, "HISS": -1.65, "HSE06, relaxed": -1.24}, "formation_energy_eV": {"r²SCAN": 0.08, "HSE06": -0.08, "DD-PBE0": -0.51, "HISS": -0.1, "HSE06, relaxed": -0.11}, "of_which_the_images'_correction_in_r²SCAN_eV": 0.09, "to_add_for_a_free_energy_eV": {"against": "1 bar of F₂ and 0.2 bar of O₂", "100 °C": -0.07}}], "between_the_charges'_forms_in_r²SCAN_Å": {"+1 and −1": 1.8}, "levels_from_the_conduction_edge_eV": {"(+1/−1)": {"r²SCAN": 0.71, "HSE06": 0.5, "DD-PBE0": 0.03, "HISS": 0.3, "HSE06, relaxed": 0.45}}, "stablest_of_these_charges_at_the_conduction_edge,_before_any_hop": {"r²SCAN": "+1", "HSE06": "+1", "DD-PBE0": "+1", "HISS": "+1", "HSE06, relaxed": "+1"}, "those_methods_agree_on_it": true, "formation_energy_of_this_site's_bare_vacancy,_before_any_settling_elsewhere,_by_charge_eV": {"+2": {"r²SCAN": 2.76, "HSE06": 2.97, "DD-PBE0": 4.09, "HISS": 4.01, "HSE06, relaxed": 3.06}, "0": {"r²SCAN": 2.94, "HSE06": 2.72, "DD-PBE0": 2.83, "HISS": 3.14, "HSE06, relaxed": 2.73}}, "energy_of_filling_it_from_½F₂,_with_electrons_at_the_conduction_edge_eV": {"from charge 0 to +1": {"r²SCAN": -4.28, "HSE06": -3.78, "DD-PBE0": -3.4, "HISS": -3.85, "HSE06, relaxed": -3.75}, "from charge +2 to +1": {"r²SCAN": -4.1, "HSE06": -4.04, "DD-PBE0": -4.66, "HISS": -4.72, "HSE06, relaxed": -4.08}}, "if_it_parts_into_that_vacancy_and_a_distant_ion": {"added_ions_compared_in_this_cell": 2, "formation_energy_of_the_lowest_at_−1_eV": {"r²SCAN": -3.12, "HSE06": -3.1, "DD-PBE0": -3.7, "HISS": -3.73, "HSE06, relaxed": -3.14}, "its_sum_with_the_neutral_vacancy's_eV": {"r²SCAN": -0.18, "HSE06": -0.38, "DD-PBE0": -0.87, "HISS": -0.59, "HSE06, relaxed": -0.41}, "that_sum_over_the_searched_form_at_−1_eV": {"r²SCAN": -0.26, "HSE06": -0.3, "DD-PBE0": -0.36, "HISS": -0.49, "HSE06, relaxed": -0.3}, "level_(+1/−1)_with_that_sum,_from_the_conduction_edge_eV": {"r²SCAN": 0.58, "HSE06": 0.34, "DD-PBE0": -0.15, "HISS": 0.06, "HSE06, relaxed": 0.3}}, "notes": ["At charge −1, in r²SCAN, the highest filled level lies within 0.55 eV of the conduction edge, so in a larger cell the band may take its electrons.", "In r²SCAN, HSE06, DD-PBE0, HISS and relaxed HSE06 it's a shallow donor here, unless the ion can leave its site behind, and this form at −1 is at most metastable."], "note_on_the_runs": "A run of rough relaxations has up to four, with the time of all and the steps of the longest.", "run_times": ["rough r²SCAN relaxations of a search, in our DFT code, 30 runs (168 atoms): 90 to 1,025 s each on 4 vCPUs (AMD EPYC, Intel Xeon).", "relaxations with a learned potential, and not DFT (168 atoms): 5 s on one shared H100.", "r²SCAN relaxation and single point, in our DFT code, 3 runs (168 atoms): 175 to 263 s each on 8 vCPUs (AMD EPYC, Intel Xeon).", "single points in HSE06, DD-PBE0, HISS, with the search for lower states, in our DFT code, 2 runs (168 atoms): 46 to 48 s each on one H100.", "HSE06 relaxation and single point, in our DFT code, 2 runs (168 atoms): 25 to 29 s each on one H100.", "r²SCAN force constants by finite differences, in our DFT code, 3 runs (168 atoms): 179 to 544 s each on 8 vCPUs (AMD EPYC, Intel Xeon).", "the molecule F₂ in each method, with its modes, in our DFT code (2 atoms): 117 s on 8 vCPUs (AMD EPYC).", "the molecule O₂ in each method, in our DFT code (2 atoms): 46 s on one H200.", "rough r²SCAN relaxations of a search, in our DFT code (168 atoms): 63 s on 8 vCPUs (AMD EPYC).", "single points in HSE06, DD-PBE0, HISS, with the search for lower states, in our DFT code (168 atoms): 43 s on one H200.", "HSE06 relaxation and single point, in our DFT code (168 atoms): 28 s on one H200.", "single points in r²SCAN, HSE06, DD-PBE0, HISS, with the search for lower states, in our DFT code (168 atoms): 124 s on one H200.", "single points in HSE06, with the search for lower states, in our DFT code (168 atoms): 39 s on one H200."]}